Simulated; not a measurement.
{"series": "Added F atoms in amorphous In–Ga–Zn oxides in which Zn is 1/6 of the cations", "what_changes": "how much of the rest is Ga, in place of In, and the rate of cooling where the members' names differ in it", "about": "These values are gathered from the members' own records, and the series may have further members that aren't given here. A pair of members is compared in the methods that have both. The methods disagree on it if two put it in opposite orders, each by more than any stated margin, and it's otherwise too close to tell if one is within that margin. Signs are counted likewise. A percentage is null where the mean size is within the margin. Agreement between methods doesn't show that they're right.", "quantities": [{"quantity": "the mean over sites of the barrier of the lowest hop found at charge −1 (F moves to another place), in eV", "methods_and_checks": ["Plane-wave PAW DFT in our DFT code, in periodic amorphous cells of about 72 metal atoms that a learned potential quenched and r²SCAN relaxed. r²SCAN found the structures, and the hybrids are single points there. DD-PBE0 has 1/ε∞ of exact exchange, and HISS is a double range-separated hybrid. Each site is an O that was chosen at random, apart from its cell's others. \"HSE06, relaxed\" is no single point, but has each structure converged again in HSE06. At each charge DFT relaxed starting structures about the site. Where a first round of those gave a form of the wanted sort, with an even number of electrons, a learned potential proposed more. The lowest form of that sort was taken, which needn't be the lowest in the cell. Where hops were searched, it then settled, step by step, into any lower minimum that it reaches with its charge kept, either over less than 0.2 eV or, if that minimum is no hop away, by a way no higher than its lowest hop. The film wasn't annealed about it. Only the ion F⁻ was searched, between the film's atoms or in the place of an O that it pushes out. The first starts lay within about 3.5 Å of the chosen O, and were followed wherever they relaxed to. A hop moves the defect by over 1.5 Å, or changes which anions are bonded to each other. It keeps its charge all the way, and in r²SCAN has a barrier back of at least 0.15 eV. Ways on which the charge leaves for a band weren't aimed at, and don't count. A move of under 2.5 Å counts only if the ion both loses a metal and gains one. Changing places with an O was hardly searched. A hop may only cross the void that it's in, and leaving that can take several times as much, so the lowest doesn't show how mobile it is. A hop's barrier is r²SCAN's highest saddle over the start, with no zero-point energy or correction for images. Where it has several, those within 0.1 eV of that one were tested too, and some lower ones, as where its prefactor is large. Its rate adds the waiting time over any of them that lengthens the wait by a quarter or more in some method. An untested one may still be the slowest. A rate is along that one way, and counts no time in any minimum but the start. A hop's end may fall further. A single hop may be undone, so these aren't the activation energies of diffusion. A hop is a site's lowest of its sort in r²SCAN, even where the defect would sooner ionise. A site has no value where none of that sort was converged, and may have none where its search suggests a lower one, so those that have one needn't be typical. Nor has it one in a method in which the hop is shallow, with a filled level at its start or a counted saddle over the conduction edge or within 0.3 eV of it. Of a site's hops that end with the same sort of bonds among anions, only the lowest counts, and none does where a lower way was left unjoined. Two sites that lead to one form and hop count once. The methods share their sites, so they can agree on a difference that is only the sites' scatter. At 14 sites of seven such defects in two compositions, r²SCAN's search was repeated with about twice the starts and paths. Two, of F and Cl in an O's place, found lower starts and hadn't ended. Of the others' 14 lowest barriers, eight stayed within 0.05 eV, and six fell, by 3 to 23%, so a lower hop is often missed. Converged again in cells four times as large, in r²SCAN at the lower cutoff, 13 barriers moved by 0.06 eV (root mean square; 4% of their mean), and one of them by about 20%. Another, which moves 26 atoms, didn't converge there. At the same structures, 94 r²SCAN barriers, none of them O₂'s, differed in VASP by 0.05 eV (root mean square; 4% of their mean), and the oxide ion's by 9%. Against the RPA at the same structures, 131 barriers of F, Cl, N₂ and the oxide ion differed by 8% in r²SCAN, 4% in HSE06, 5% in DD-PBE0 and 14% in HISS (root mean squares, over their mean of 1.3 eV). These defects' prefactors weren't tested, and nor was the harmonic approximation. We know of no measured barrier or rate that is surely this defect's, so these values are unchecked."], "members": [{"member": "In:Ga:Zn = 5:0:1, cooled at 30 K/ps", "note": "Over 13 of 14 sites, with a standard error of about 0.13.", "r²SCAN": 0.98, "HSE06": 0.99, "DD-PBE0": 0.99, "HISS": 1.04, "HSE06, relaxed": 0.98}, {"member": "In:Ga:Zn = 4:1:1, cooled at 10 K/ps", "note": "Over 12 of 14 sites, with a standard error of about 0.12.", "r²SCAN": 1.03, "HSE06": 1.05, "DD-PBE0": 1.05, "HISS": 1.1, "HSE06, relaxed": 1.05}, {"member": "In:Ga:Zn = 3:2:1, cooled at 10 K/ps", "note": "Over 14 of 16 sites, with a standard error of about 0.09.", "r²SCAN": 0.94, "HSE06": 0.98, "DD-PBE0": 0.98, "HISS": 1.04, "HSE06, relaxed": 0.97}, {"member": "In:Ga:Zn = 2:3:1, cooled at 10 K/ps", "note": "Over 14 of 16 sites, with a standard error of about 0.10.", "r²SCAN": 1.1, "HSE06": 1.09, "DD-PBE0": 1.09, "HISS": 1.12, "HSE06, relaxed": 1.09}, {"member": "In:Ga:Zn = 1:4:1, cooled at 10 K/ps", "note": "Over 16 of 16 sites, with a standard error of about 0.11.", "r²SCAN": 1.1, "HSE06": 1.11, "DD-PBE0": 1.13, "HISS": 1.17, "HSE06, relaxed": 1.11}, {"member": "In:Ga:Zn = 0:5:1, cooled at 10 K/ps", "note": "Over 15 of 16 sites, with a standard error of about 0.09.", "r²SCAN": 0.85, "HSE06": 0.84, "DD-PBE0": 0.84, "HISS": 0.87, "HSE06, relaxed": 0.84}], "agreement": {"margin": 0.19, "all methods": {"on_each_member's_sign": {"agree": 6, "disagree": 0}, "on_each_pair's_order": {"agree": 2, "disagree": 0, "too_close_to_tell": 13}}, "HSE06 against r²SCAN": {"on_each_member's_sign": {"agree": 6, "disagree": 0}, "on_each_pair's_order": {"agree": 2, "disagree": 0, "too_close_to_tell": 13}, "mean_difference": 0.01, "mean_absolute_difference_as_percent_of_the_mean_size": 1.7, "mean_absolute_difference_in_changes_between_members_as_percent_of_their_mean_size": null}, "DD-PBE0 against r²SCAN": {"on_each_member's_sign": {"agree": 6, "disagree": 0}, "on_each_pair's_order": {"agree": 2, "disagree": 0, "too_close_to_tell": 13}, "mean_difference": 0.0133, "mean_absolute_difference_as_percent_of_the_mean_size": 2.0, "mean_absolute_difference_in_changes_between_members_as_percent_of_their_mean_size": null}, "HISS against r²SCAN": {"on_each_member's_sign": {"agree": 6, "disagree": 0}, "on_each_pair's_order": {"agree": 2, "disagree": 0, "too_close_to_tell": 13}, "mean_difference": 0.0567, "mean_absolute_difference_as_percent_of_the_mean_size": 5.7, "mean_absolute_difference_in_changes_between_members_as_percent_of_their_mean_size": null}, "HSE06, relaxed against r²SCAN": {"on_each_member's_sign": {"agree": 6, "disagree": 0}, "on_each_pair's_order": {"agree": 2, "disagree": 0, "too_close_to_tell": 13}, "mean_difference": 0.00667, "mean_absolute_difference_as_percent_of_the_mean_size": 1.3, "mean_absolute_difference_in_changes_between_members_as_percent_of_their_mean_size": null}}}, {"quantity": "the mean over sites of log10 of the rate per second of the lowest hop found at charge −1 (F moves to another place), at 400 °C", "methods_and_checks": ["Plane-wave PAW DFT in our DFT code, in periodic amorphous cells of about 72 metal atoms that a learned potential quenched and r²SCAN relaxed. r²SCAN found the structures, and the hybrids are single points there. DD-PBE0 has 1/ε∞ of exact exchange, and HISS is a double range-separated hybrid. Each site is an O that was chosen at random, apart from its cell's others. \"HSE06, relaxed\" is no single point, but has each structure converged again in HSE06. At each charge DFT relaxed starting structures about the site. Where a first round of those gave a form of the wanted sort, with an even number of electrons, a learned potential proposed more. The lowest form of that sort was taken, which needn't be the lowest in the cell. Where hops were searched, it then settled, step by step, into any lower minimum that it reaches with its charge kept, either over less than 0.2 eV or, if that minimum is no hop away, by a way no higher than its lowest hop. The film wasn't annealed about it. Only the ion F⁻ was searched, between the film's atoms or in the place of an O that it pushes out. The first starts lay within about 3.5 Å of the chosen O, and were followed wherever they relaxed to. A hop moves the defect by over 1.5 Å, or changes which anions are bonded to each other. It keeps its charge all the way, and in r²SCAN has a barrier back of at least 0.15 eV. Ways on which the charge leaves for a band weren't aimed at, and don't count. A move of under 2.5 Å counts only if the ion both loses a metal and gains one. Changing places with an O was hardly searched. A hop may only cross the void that it's in, and leaving that can take several times as much, so the lowest doesn't show how mobile it is. A hop's barrier is r²SCAN's highest saddle over the start, with no zero-point energy or correction for images. Where it has several, those within 0.1 eV of that one were tested too, and some lower ones, as where its prefactor is large. Its rate adds the waiting time over any of them that lengthens the wait by a quarter or more in some method. An untested one may still be the slowest. A rate is along that one way, and counts no time in any minimum but the start. A hop's end may fall further. A single hop may be undone, so these aren't the activation energies of diffusion. A hop is a site's lowest of its sort in r²SCAN, even where the defect would sooner ionise. A site has no value where none of that sort was converged, and may have none where its search suggests a lower one, so those that have one needn't be typical. Nor has it one in a method in which the hop is shallow, with a filled level at its start or a counted saddle over the conduction edge or within 0.3 eV of it. Of a site's hops that end with the same sort of bonds among anions, only the lowest counts, and none does where a lower way was left unjoined. Rates are from harmonic transition-state theory with quantum modes and no thermal expansion, times Skodje and Truhlar's tunnelling factor for a parabolic barrier. A prefactor is one saddle's rate divided by exp(−barrier/kT), so it includes the zero-point energy, which the barrier leaves out. Every method's rate has r²SCAN's prefactor, in which any other mode within 15 cm⁻¹ of zero counts as 15. Two sites that lead to one form and hop count once. The methods share their sites, so they can agree on a difference that is only the sites' scatter. At 14 sites of seven such defects in two compositions, r²SCAN's search was repeated with about twice the starts and paths. Two, of F and Cl in an O's place, found lower starts and hadn't ended. Of the others' 14 lowest barriers, eight stayed within 0.05 eV, and six fell, by 3 to 23%, so a lower hop is often missed. Converged again in cells four times as large, in r²SCAN at the lower cutoff, 13 barriers moved by 0.06 eV (root mean square; 4% of their mean), and one of them by about 20%. Another, which moves 26 atoms, didn't converge there. At the same structures, 94 r²SCAN barriers, none of them O₂'s, differed in VASP by 0.05 eV (root mean square; 4% of their mean), and the oxide ion's by 9%. Against the RPA at the same structures, 131 barriers of F, Cl, N₂ and the oxide ion differed by 8% in r²SCAN, 4% in HSE06, 5% in DD-PBE0 and 14% in HISS (root mean squares, over their mean of 1.3 eV). These defects' prefactors weren't tested, and nor was the harmonic approximation. We know of no measured barrier or rate that is surely this defect's, so these values are unchecked."], "members": [{"member": "In:Ga:Zn = 5:0:1, cooled at 30 K/ps", "note": "Over 13 of 14 sites, with a standard error of about 0.93.", "r²SCAN": 5.5, "HSE06": 5.5, "DD-PBE0": 5.5, "HISS": 5.0, "HSE06, relaxed": 5.5}, {"member": "In:Ga:Zn = 4:1:1, cooled at 10 K/ps", "note": "Over 12 of 14 sites, with a standard error of about 0.95.", "r²SCAN": 5.0, "HSE06": 4.9, "DD-PBE0": 4.9, "HISS": 4.5, "HSE06, relaxed": 4.9}, {"member": "In:Ga:Zn = 3:2:1, cooled at 10 K/ps", "note": "Over 14 of 16 sites, with a standard error of about 0.67.", "r²SCAN": 5.9, "HSE06": 5.7, "DD-PBE0": 5.6, "HISS": 5.3, "HSE06, relaxed": 5.7}, {"member": "In:Ga:Zn = 2:3:1, cooled at 10 K/ps", "note": "Over 14 of 16 sites, with a standard error of about 0.82.", "r²SCAN": 4.5, "HSE06": 4.6, "DD-PBE0": 4.6, "HISS": 4.3, "HSE06, relaxed": 4.6}, {"member": "In:Ga:Zn = 1:4:1, cooled at 10 K/ps", "note": "Over 16 of 16 sites, with a standard error of about 0.92.", "r²SCAN": 4.8, "HSE06": 4.7, "DD-PBE0": 4.6, "HISS": 4.2, "HSE06, relaxed": 4.7}, {"member": "In:Ga:Zn = 0:5:1, cooled at 10 K/ps", "note": "Over 15 of 16 sites, with a standard error of about 0.69.", "r²SCAN": 6.4, "HSE06": 6.5, "DD-PBE0": 6.4, "HISS": 6.2, "HSE06, relaxed": 6.4}], "agreement": {"margin": 1.34, "all methods": {"on_each_member's_sign": {"agree": 6, "disagree": 0}, "on_each_pair's_order": {"agree": 3, "disagree": 0, "too_close_to_tell": 12}}, "HSE06 against r²SCAN": {"on_each_member's_sign": {"agree": 6, "disagree": 0}, "on_each_pair's_order": {"agree": 3, "disagree": 0, "too_close_to_tell": 12}, "mean_difference": -0.0333, "mean_absolute_difference_as_percent_of_the_mean_size": 1.9, "mean_absolute_difference_in_changes_between_members_as_percent_of_their_mean_size": null}, "DD-PBE0 against r²SCAN": {"on_each_member's_sign": {"agree": 6, "disagree": 0}, "on_each_pair's_order": {"agree": 3, "disagree": 0, "too_close_to_tell": 12}, "mean_difference": -0.0833, "mean_absolute_difference_as_percent_of_the_mean_size": 2.2, "mean_absolute_difference_in_changes_between_members_as_percent_of_their_mean_size": null}, "HISS against r²SCAN": {"on_each_member's_sign": {"agree": 6, "disagree": 0}, "on_each_pair's_order": {"agree": 3, "disagree": 0, "too_close_to_tell": 12}, "mean_difference": -0.433, "mean_absolute_difference_as_percent_of_the_mean_size": 8.1, "mean_absolute_difference_in_changes_between_members_as_percent_of_their_mean_size": null}, "HSE06, relaxed against r²SCAN": {"on_each_member's_sign": {"agree": 6, "disagree": 0}, "on_each_pair's_order": {"agree": 3, "disagree": 0, "too_close_to_tell": 12}, "mean_difference": -0.05, "mean_absolute_difference_as_percent_of_the_mean_size": 1.6, "mean_absolute_difference_in_changes_between_members_as_percent_of_their_mean_size": null}}}, {"quantity": "the mean over sites of the formation energy at charge −1, in eV", "methods_and_checks": ["Plane-wave PAW DFT in our DFT code, in periodic amorphous cells of about 72 metal atoms that a learned potential quenched and r²SCAN relaxed. r²SCAN found the structures, and the hybrids are single points there. DD-PBE0 has 1/ε∞ of exact exchange, and HISS is a double range-separated hybrid. Each site is an O that was chosen at random, apart from its cell's others. \"HSE06, relaxed\" is no single point, but has each structure converged again in HSE06. At each charge DFT relaxed starting structures about the site. Where a first round of those gave a form of the wanted sort, with an even number of electrons, a learned potential proposed more. The lowest form of that sort was taken, which needn't be the lowest in the cell. Where hops were searched, it then settled, step by step, into any lower minimum that it reaches with its charge kept, either over less than 0.2 eV or, if that minimum is no hop away, by a way no higher than its lowest hop. The film wasn't annealed about it. Only the ion F⁻ was searched, between the film's atoms or in the place of an O that it pushes out. The first starts lay within about 3.5 Å of the chosen O, and were followed wherever they relaxed to. A formation energy has the Fermi level at the same method's conduction edge, counts F from ½F₂ at rest, and has Kumagai and Oba's correction for a charge's images. A site that has no such form, as one that traps nothing, has no value. Two sites that lead to one form count once. The methods share their sites, so they can agree on a difference that is only the sites' scatter. At 30 sites of ten such defects in three compositions, r²SCAN's search was repeated with up to twice the starts and other random shakes. Of their 55 forms, 51 kept their energy within 0.05 eV. The other four differed by 0.3 to 0.5 eV (20 to 35% of r²SCAN's mean gap), two each way, so a search can miss a lower form. In cells four times as large, relaxed again in r²SCAN at the lower cutoff and with no new search, 55 formation energies moved by 0.13 eV, and 39 levels by 0.12 (root mean squares; both about 9% of that gap). Those of charged added O, of two holes and of two trapped electrons moved by up to 0.5. At the same structures, 16 r²SCAN levels differed in VASP by 0.04 eV, and 47 formation energies by 0.08 (root mean squares; 3 and 6% of that gap). No energy or level of this defect in an amorphous film was compared with a measurement, so those and their trends with composition are unchecked. In crystals, the enthalpies of making ZnF₂ and GaF₃ from their metals' oxides and F₂, with O₂ given off, were compared with measured ones, at 298 K and with r²SCAN's harmonic modes. HSE06's were 2.5% off (0.05 eV for each F; a root mean square), within our bar of 0.2 eV, r²SCAN's and DD-PBE0's 3%, and HISS's 6%. HSE06's gap of amorphous InGaZnO₄ is 21% under measured ones, and DD-PBE0's and HISS's are 8 to 9% over."], "members": [{"member": "In:Ga:Zn = 5:0:1, cooled at 30 K/ps", "note": "Over 13 of 14 sites, with a standard error of about 0.08. Hops were searched at 14 sites, which lets a form settle lower.", "r²SCAN": -2.84, "HSE06": -2.77, "DD-PBE0": -3.05, "HISS": -3.5, "HSE06, relaxed": -2.8}, {"member": "In:Ga:Zn = 4:1:1, cooled at 10 K/ps", "note": "Over 13 of 14 sites, with a standard error of about 0.07. Hops were searched at 14 sites, which lets a form settle lower.", "r²SCAN": -3.04, "HSE06": -2.98, "DD-PBE0": -3.33, "HISS": -3.68, "HSE06, relaxed": -3.01}, {"member": "In:Ga:Zn = 3:2:1, cooled at 10 K/ps", "note": "Over 15 of 16 sites, with a standard error of about 0.08. Hops were searched at 16 sites, which lets a form settle lower.", "r²SCAN": -3.02, "HSE06": -2.98, "DD-PBE0": -3.39, "HISS": -3.68, "HSE06, relaxed": -3.02}, {"member": "In:Ga:Zn = 2:3:1, cooled at 10 K/ps", "note": "Over 15 of 16 sites, with a standard error of about 0.07. Hops were searched at 13 sites, which lets a form settle lower.", "r²SCAN": -3.27, "HSE06": -3.19, "DD-PBE0": -3.66, "HISS": -3.81, "HSE06, relaxed": -3.21}, {"member": "In:Ga:Zn = 1:4:1, cooled at 10 K/ps", "note": "Over 16 of 16 sites, with a standard error of about 0.08. Hops were searched at 16 sites, which lets a form settle lower.", "r²SCAN": -3.46, "HSE06": -3.45, "DD-PBE0": -3.99, "HISS": -4.1, "HSE06, relaxed": -3.48}, {"member": "In:Ga:Zn = 0:5:1, cooled at 10 K/ps", "note": "Over 14 of 16 sites, with a standard error of about 0.05. Hops were searched at 16 sites, which lets a form settle lower.", "r²SCAN": -3.61, "HSE06": -3.62, "DD-PBE0": -4.23, "HISS": -4.23, "HSE06, relaxed": -3.64}], "agreement": {"margin": 0.11, "all methods": {"on_each_member's_sign": {"agree": 6, "disagree": 0}, "on_each_pair's_order": {"agree": 14, "disagree": 0, "too_close_to_tell": 1}}, "HSE06 against r²SCAN": {"on_each_member's_sign": {"agree": 6, "disagree": 0}, "on_each_pair's_order": {"agree": 14, "disagree": 0, "too_close_to_tell": 1}, "mean_difference": 0.0417, "mean_absolute_difference_as_percent_of_the_mean_size": 1.4, "mean_absolute_difference_in_changes_between_members_as_percent_of_their_mean_size": 12.0}, "DD-PBE0 against r²SCAN": {"on_each_member's_sign": {"agree": 6, "disagree": 0}, "on_each_pair's_order": {"agree": 14, "disagree": 0, "too_close_to_tell": 1}, "mean_difference": -0.402, "mean_absolute_difference_as_percent_of_the_mean_size": 12.5, "mean_absolute_difference_in_changes_between_members_as_percent_of_their_mean_size": 51.7}, "HISS against r²SCAN": {"on_each_member's_sign": {"agree": 6, "disagree": 0}, "on_each_pair's_order": {"agree": 14, "disagree": 0, "too_close_to_tell": 1}, "mean_difference": -0.627, "mean_absolute_difference_as_percent_of_the_mean_size": 19.5, "mean_absolute_difference_in_changes_between_members_as_percent_of_their_mean_size": 13.3}, "HSE06, relaxed against r²SCAN": {"on_each_member's_sign": {"agree": 6, "disagree": 0}, "on_each_pair's_order": {"agree": 14, "disagree": 0, "too_close_to_tell": 1}, "mean_difference": 0.0133, "mean_absolute_difference_as_percent_of_the_mean_size": 0.9, "mean_absolute_difference_in_changes_between_members_as_percent_of_their_mean_size": 12.2}}}]}